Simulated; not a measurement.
{"formula": "Rb6OBr4", "space_group": "R-3c", "property": "large polarons", "method": {"name": "r²SCAN+rVV10, by Fröhlich's model and Feynman's solution of it, from the band masses, the Born charges and the vibrations at Γ, with the response to a field in r²SCAN", "program": "dft", "known_error": "In our tests on six simple semiconductors and halides, the electrons' coupling lay within 20% of the value that follows from measurements in five (listed by Devreese, arXiv:cond-mat/0004497) and was half of it in CuCl (whose measured phonon we took from memory), and holes, edges of d or f bands and compounds of Pb, Bi or Po weren't tested."}, "notes": ["Spin–orbit coupling is left out. Where an edge is made of the levels of Br, other than s levels, it can change that carrier's mass severalfold, and the other values change with the mass.", "Masses are in electron masses, at the polar phonons' energy from each band edge, and α is the Fröhlich coupling. The model leaves out short-range forces, which can trap a carrier whatever its α.", "The remaining notes are on the crystal's structure and ground state.", "The gap in r²SCAN+rVV10 is typically 20 to 30% too narrow, by our tests."], "caution": "Some of these results are doubtful; see the notes after them.", "structure": {"cell": {"a": 12.864, "c": 16.465}, "sites": [["Rb", "36f", 0.0253, 0.1823, 0.4041], ["O", "6b", 0, 0, 0], ["Br", "6a", 0, 0, 0.25], ["Br", "18e", 0.3711, 0, 0.25]], "relaxed_in": "r²SCAN+rVV10", "starting_structure": "a measured one from the Crystallography Open Database"}, "values": {"electron_frohlich_coupling": 3.31, "electron_polaron_binding_meV": 70, "electron_polaron_mass_m_e": 0.78, "hole_frohlich_coupling": 22.7, "hole_polaron_binding_meV": null, "hole_polaron_mass_m_e": null, "mean_longitudinal_polar_phonon_meV": 20}, "ground_state": {"method": "r²SCAN+rVV10", "program": "dft", "energy_above_hull_meV_per_atom": 0, "magnetic_order": "none"}, "notes_on_the_results": {"notes": ["ε∞ is 2.61 and ε₀ is 5.44, and 1/ε∞ − 1/ε₀, as a mean over directions, is 0.199. The longitudinal polar modes that screen most lie between 10 and 36 meV. One mean stands for them only roughly.", "Electrons, at Γ: the conductivity mass is 0.38, and α uses ⟨√m⟩² = 0.38. Summed over the polar modes, α is 3.31, and with a mean phonon of 20 meV the length √(ħ/2mω) is 22.2 Å. The polaron is bound by 70.3 meV, and its mass is 0.78.", "Holes, at Γ: the conductivity mass is 19, and α uses ⟨√m⟩² = 18, over 3 bands. Summed over the polar modes, α is 22.74, and with a mean phonon of 20 meV the length √(ħ/2mω) is 3.2 Å. The polaron is bound by 1170 meV, and its mass is 130000. The bands' mixing, which is left out, would make the polaron heavier. By direction and band, the masses run from about 3.5 to 45 or more, so one mass stands for them only roughly. The polaron's binding and mass count as no value, since so strongly coupled a carrier may well trap itself and hop, which a large polaron's model doesn't describe."]}, "run_times": {"this_property": ["r²SCAN+rVV10 finite-difference Γ-point phonons with their ground state (22 atoms, 3×3×3 k-mesh): 1.7 min on 16 vCPUs (AMD EPYC).", "r²SCAN DFPT permittivity and Born charges with their ground state (22 atoms, 3×3×3 k-mesh, further k-points of its own for the field's response): 21 s on 16 vCPUs (AMD EPYC).", "r²SCAN+rVV10 single point with band energies, 4 runs (22 atoms, 3×3×3 k-mesh): from 8 s (bands at 5 k-points) to 19 s (bands at 56 k-points) on 16 vCPUs (AMD EPYC), summing to 45 s.", "Together these used 44 vCPU-minutes."]}}